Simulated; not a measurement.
{"formula": "HfMoMn4", "space_group": "F-43m", "property": "optical response and colour of a metal", "method": {"name": "r²SCAN", "program": "dft", "known_error": "In our tests on 21 metals, its reflectance near 633 nm missed the measured one by 4 percentage points in the median, but by 19 to 28 in copper, TiN and AuAl₂, and in an earlier test by 38 in VN."}, "notes": ["The spectrum is that of independent particles, without local fields or spin–orbit coupling. The free electrons' damping isn't calculated, but taken as 0.1 eV. The transitions between bands are smeared by 0.1 eV, and their lifetimes, which would smooth peaks and dips, are left out.", "A reflectance is a flat surface's at normal incidence, and the colour is that of its mirror reflection in daylight. They and ε are means over polarisations. The film is free-standing and has that mean ε, and the sunlight is AM1.5G. The sphere is far smaller than the wavelength, and a value for a range is a mean over photon energy.", "These are the figures of the magnetic order that is given, and can change much with that order. The plasma energy and colour can be far off if the moments are false. Its magnetic order, with its orbitals, has less symmetry than the structure, and so adds to any difference between polarisations. Domains, or warmth, would average that part out.", "The lowest plasmon is taken as the first energy at which ε₁ rises through zero with an ε₂ under 2, or under 5 if that zero is sharp. The strongest peak of energy loss can lie far higher. Over 8 eV ε₁ often grazes zero, so the plasmon can be many eV wide, and another zero could have counted. Its energy hasn't been tested against measurement.", "The remaining notes are on the crystal's structure and ground state.", "r²SCAN can give a metal moments that are too large, or that the real one lacks, and can choose the wrong order.", "r²SCAN's large moments on Mn made several metals' volumes over 5% too large in our tests."], "caution": "The crystal's structure or ground state is in some doubt; see the notes after the results.", "values": {"unscreened_plasma_energy_of_free_electrons_eV": 1.69, "lowest_plasmon_eV": 17.68, "interband_onset_eV": null, "reflectance_percent": {"450 nm": 56, "550 nm": 55, "633 nm": 57, "650 nm": 57}, "permittivity_at_633_nm": {"ε1": 3.1, "ε2": 27}, "interband_ε2": {"0.5 eV": 63, "0.75 eV": 48, "1 eV": 39, "1.25 eV": 38, "1.5 eV": 31, "2 eV": 26, "3 eV": 19, "5 eV": 11}, "colour_CIELAB": {"L*": 79, "a*": 0, "b*": 0, "C*": 0}, "sunlight_absorbed_by_an_opaque_piece_percent": 42, "daylight_through_a_10_nm_film_percent": 17, "width_of_hyperbolic_range_eV": null, "absorption_of_a_small_sphere_in_water_um2_per_um3": {"400 to 700 nm": 11, "700 to 1350 nm": 3.8}, "mean_interband_ε2_from_800_to_2500_nm": 42}, "structure": {"cell": {"a": 7.093}, "sites": [["Hf", "4a", 0, 0, 0], ["Mo", "4c", 0.25, 0.25, 0.25], ["Mn", "16e", 0.6249, 0.6249, 0.6249]], "relaxed_in": "r²SCAN", "starting_structure": "a calculated one from the Alexandria database"}, "ground_state": {"method": "r²SCAN", "program": "dft", "energy_above_hull_meV_per_atom": 82, "magnetic_order": "antiferromagnetic"}, "notes_on_the_results": {"notes": ["The mean ε₁ first rises through zero at 8.83 eV, but with an ε₂ of 2.0 that is too damped to count as a plasmon. With such a loss a zero counts only if its width is under a fifth of its energy, and this one's width is 1.87 eV. The lowest zero that is sharp, or has little loss, is the plasmon at 17.68 eV.", "The mean ε₂ of the transitions between bands is already over 1 at 0.3 eV, the lowest energy that is looked at, so no onset is given. A clear window, in which it stays under 1 just above the plasmon, is looked for only where the plasmon lies under 5 eV.", "At 633 nm, by axis, ε is −1.3 + 31i along c, 2.6 + 25i along b and 8.0 + 25i along a. Depending on the polarisation, the reflectance runs from 53 to 61%, a contrast of 8 points.", "The absorption of a small sphere of it in water has no strong, clear peak between 0.5 and 5 eV, but rises to 49 μm² per μm³ by 5 eV. The sphere's plasmon needs ε₁ near −3.5 and a small ε₂.", "From 2.37 eV to 2.84 eV, ε₁ is negative for one polarisation and positive for another, and that is the widest of several such stretches. But to count as hyperbolic it has to be larger in size than ε₂ in both, and no such range is 0.05 eV wide. Within that stretch it comes nearest at 2.54 eV, where ε is −1.5 + 20i along c and 1.7 + 23i along b.", "The order of its spins splits polarisations that the structure makes alike, so its contrast between polarisations and any hyperbolic range may owe something to that order, and aren't given as values.", "The remaining notes are on the crystal's structure and ground state.", "In its magnetic order, a distortion strains the crystal by up to 1.0% and shifts atoms by up to 0.05 Å, which is averaged out in the structure that is given."]}, "run_times": {"this_property": ["r²SCAN single point with independent-particle optics (12 atoms, 500 k-points, 217 bands, k·p interpolation between the k-points, spin-polarised): 3.3 min on 16 vCPUs (AMD EPYC)."]}}